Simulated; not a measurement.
{"formula": "Sr2Al2GeO7", "space_group": "P2_1", "property": "piezoelectric response", "method": {"name": "r²SCAN, from the Berry phases and stresses of strained cells, the Born charges and the vibrations at Γ, at 0 K", "program": "dft", "known_error": "In our tests of r²SCAN on three crystals like wurtzite, d₃₃ was 2 to 20% from the measured one, and a soft crystal's coefficients, or those whose electrons' and atoms' parts largely cancel, can be much further off."}, "notes": ["The coefficients are the independent ones of one domain, in Voigt's notation, with x along a and y in the plane of a and b. e is for a held strain, and d for a free crystal. Both change sign in the inverted crystal.", "The remaining notes are on the crystal's structure and ground state.", "The gap in r²SCAN is typically 20 to 30% too narrow, by our tests."], "values": {"largest_longitudinal_e_C_per_m2": 0.23, "largest_longitudinal_d_pC_per_N": 2.5, "largest_shear_d_pC_per_N": 7.1, "size_of_hydrostatic_d_pC_per_N": 0.5, "largest_longitudinal_g_mV_m_per_N": 35.2, "largest_thickness_coupling_k2_percent": 0.4, "largest_shear_thickness_coupling_k2_percent": 2.4, "largest_clamped_film_e31f_C_per_m2": 0.35, "largest_harvesting_figure_GPa": 1.7, "e_C_per_m2": {"e14": -0.02, "e16": 0.03, "e21": -0.03, "e22": -0.04, "e23": -0.09, "e25": 0.27, "e34": -0.01, "e36": 0.29}, "d_pC_per_N": {"d14": -0.3, "d16": 0.8, "d21": 0.0, "d22": 0.0, "d23": -0.5, "d25": 6.1, "d34": -0.1, "d36": 7.1}, "elastic_constants_GPa": {"C11": 155, "C12": 58.3, "C13": 57.5, "C22": 186, "C23": 74.6, "C33": 184, "C44": 67.3, "C55": 43.5, "C66": 41.1, "C15": 0.6, "C25": -0.6, "C35": -0.8, "C46": -0.2}}, "structure": {"cell": {"a": 5.337, "b": 7.921, "c": 7.93, "beta": 90.72}, "sites": [["Sr", "2a", 0.0058, 0, 0.3988], ["Sr", "2a", 0.0176, 0.3219, 0.0749], ["Al", "2a", 0.4681, 0.5225, 0.8949], ["Al", "2a", 0.4991, 0.6673, 0.25], ["Ge", "2a", 0.4644, 0.8097, 0.6082], ["O", "2a", 0.2101, 0.0236, 0.111], ["O", "2a", 0.2135, 0.3069, 0.3924], ["O", "2a", 0.3114, 0.7452, 0.4184], ["O", "2a", 0.3182, 0.335, 0.8236], ["O", "2a", 0.3187, 0.0051, 0.6519], ["O", "2a", 0.3237, 0.5744, 0.0874], ["O", "2a", 0.3295, 0.6747, 0.7572]], "relaxed_in": "r²SCAN", "starting_structure": "a guess, made by putting other elements into another crystal's structure, and relaxing or resizing it with learned potentials"}, "ground_state": {"method": "r²SCAN", "program": "dft", "energy_above_hull_meV_per_atom": 0, "magnetic_order": "none"}, "notes_on_the_results": {"notes": ["The longitudinal e is largest in size along (x, y, z) = (−0.53, 0.60, 0.61), at −0.23 C/m². Of that, −0.02 comes from the electrons with the atoms held, and −0.21 from the atoms' shifts.", "A plate's most nearly longitudinal thickness vibration has a coupling k² of up to 0.4%, with the plate's normal along (x, y, z) = (−0.61, 0.55, 0.56). Along it, the static permittivity with the cell held is 7.8, and the stiffness against stretching is 166 GPa. A shear thickness vibration's k² is up to 2.4%, with the normal along (x, y, z) = (0.03, 0.71, 0.70). Its motion is along (x, y, z) = (1.00, −0.02, 0.00), with an e of 0.28 C/m² in size and a stiffness at zero field of 42.4 GPa. The static permittivity along that normal is 8.6.", "In a film that its substrate holds in the plane, the transverse coefficient e₃₁,f, which is the charge on its faces for a stretch in the plane, is up to 0.35 C/m² in size, with the film's normal along (x, y, z) = (0.55, 0.42, 0.72). With that normal, e₃₁,f is −0.35 C/m² for a stretch along (x, y, z) = (0.76, −0.61, −0.23), against 0.00 for one across that. Of the −0.35, −0.04 comes from the electrons with the atoms held, and −0.31 from the atoms' shifts. The harvesting figure e₃₁,f²/ε is up to 1.7 GPa, with the normal along (x, y, z) = (0.59, 0.43, 0.68), where the film's relative permittivity is 8.1.", "In size, the largest longitudinal d is 2.5 pC/N, along (x, y, z) = (0.59, 0.59, 0.54). The largest voltage coefficient g of a plate with electrodes on its faces, which is d over the free crystal's permittivity, both along its normal, is 35.2 mV m/N, along (x, y, z) = (0.64, 0.56, 0.53). The largest shear coefficient of any cut is 7.1 pC/N in size, with the field along (x, y, z) = (0.07, 0.00, 1.00), and the shear in the plane normal to the field. The hydrostatic coefficient, which is the polarisation that an equal pressure on all sides gives, is 0.5 pC/N in size. For a field along the polar axis, in whichever sense gives the larger result, the least of the three principal strain coefficients is −2.8 pC/N."]}, "run_times": {"this_property": ["r²SCAN DFPT Γ-point phonons, permittivity and Born charges with their ground state (24 atoms, 24 k-points, further k-points of its own for the field's response): 58 s on 16 vCPUs (AMD EPYC).", "r²SCAN single point with Berry-phase polarisation, 9 runs (24 atoms, 80 k-points): 11 to 16 s each on 16 vCPUs (AMD EPYC), summing to 2.0 min.", "Together these used 48 vCPU-minutes."]}}